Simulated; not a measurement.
{"formula": "Zr8C4ON3", "space_group": "R-3m", "property": "orbital make-up of the electronic states", "method": {"name": "r²SCAN, with Löwdin's projections of the states", "program": "our DFT code", "known_error": "In our tests on 61 crystals, our DFT code and VASP agreed within 0.05 eV on a centre and 1 point on a share nine times in ten, but another choice of orbitals often changes a share by 10 to 60% of itself, and typically moves a centre by 0.1 eV, or by 0.3 for an early metal's d and 0.7 for a metal's p."}, "notes": ["Our DFT code projects the states on free atoms' orbitals, made orthogonal by Löwdin's method, and our own script averages over energy, so counts and shares are approximate.", "A shell's centre is the mean energy of the middle 80% of its filled states, over all its element's atoms, and its marks are the means around their 10% and 90% points. Its count includes its share of the bonds, so a formally empty shell has one too.", "What a shell has below the lowest energy that is counted, as in the 2s bands of N, O and F, is left out, so its count can be short.", "Energies are from the Fermi level, and states are counted down to −12 eV. A shell may have gaps between its marks, so its centre is a mean and needn't be a level. Weight in a distant band can pull a mark far out, and the centre too.", "Densities of states are of both spins, and are converged to about 5%, except beside narrow peaks and in dips. Those at the Fermi level are averaged over about 0.1 eV, so beside a steep edge they take in its tail.", "The rest of the states lies in shells that aren't named, such as most elements' outer s, or in no orbital, as between the atoms. Most metals' empty p shells aren't projected on, so their neighbours' counts and shares take in part of that weight."], "structure": {"cell": {"a": 6.57, "c": 16.153}, "sites": [["Zr", "6c", 0, 0, 0.2509], ["Zr", "18h", 0.1638, 0.8362, 0.0806], ["C", "3a", 0, 0, 0], ["C", "9e", 0.5, 0, 0], ["O", "3b", 0, 0, 0.5], ["N", "9d", 0.5, 0, 0.5]], "relaxed_in": "r²SCAN", "starting_structure": "a calculated one from the Alexandria database"}, "values": {"filled_shells": {"Zr 4d": {"electrons_per_atom": 2.6, "centre_eV": -3.95, "lower_mark_eV": -8.3, "upper_mark_eV": -0.9}, "C 2p": {"electrons_per_atom": 3.3, "centre_eV": -3.48, "lower_mark_eV": -5.0, "upper_mark_eV": -2.2}, "O 2p": {"electrons_per_atom": 5.0, "centre_eV": -6.64, "lower_mark_eV": -7.1, "upper_mark_eV": -4.5}, "N 2p": {"electrons_per_atom": 4.2, "centre_eV": -4.77, "lower_mark_eV": -5.9, "upper_mark_eV": -2.7}}, "states_at_the_fermi_level_per_eV_per_atom": 0.22, "mean_states_per_eV_per_atom_in_ranges_from_the_fermi_level": {"−1.5 to 0 eV": 0.19, "−0.3 to 0 eV": 0.25, "0 to 0.3 eV": 0.25, "0 to 1.5 eV": 0.32}, "shares_at_the_fermi_level_percent": {"Zr 4d": 76, "C 2p": 10, "N 2p": 8, "O 2p": 2, "the rest": 3}, "states_at_the_fermi_level_per_eV_per_atom_of_its_element": {"Zr 4d": 0.34, "C 2p": 0.091, "O 2p": 0.084, "N 2p": 0.098}}, "ground_state": {"method": "r²SCAN", "program": "our DFT code", "energy_above_hull_meV_per_atom": 10, "magnetic_order": "none"}, "notes_on_the_results": {"notes": ["Within 1.5 eV of the Fermi level the density of states, per eV and atom and averaged over about 0.1 eV, is highest (0.40) at the upper end of that range. Within 1.5 eV of the Fermi level it is lowest (0.11) at the lower end of that range."]}, "run_times": {"this_property": ["Our DFT code, r²SCAN single point with density of states (16 atoms, 7×7×7 k-mesh, 12×12×12 k-mesh for the density of states): 24 s on 16 vCPUs (AMD EPYC)."]}}